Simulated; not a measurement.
{"formula": "GaGeAsSe", "space_group": "P3m1", "property": "infrared spectrum", "method": {"name": "r²SCAN+rVV10, from the harmonic vibrations at Γ and the Born charges, with the response to a field in r²SCAN", "program": "dft", "known_error": "In our tests of r²SCAN on 200 measured infrared and Raman lines of 41 crystals, half of the frequencies were within 1.6% and nine in ten within 7%, soft ones worst, but no intensity was compared with a measurement."}, "notes": ["By symmetry, the optical modes are 3A1 + 3E, seen in both Raman and infrared spectra.", "Only a few kinds of bond are examined in naming a mode's motion, so it may also stretch others.", "The lines are at their harmonic, transverse frequencies. Stability away from Γ wasn't calculated. Intensities are areas, averaged over directions and for a mole of the formula as it's written. A relative one has the largest as 100. Brackets give the direction of the field that is absorbed. Only the main shares of the kinetic energy are given."], "caution": "The crystal's structure or ground state is in some doubt; see the notes after the results.", "structure": {"cell": {"a": 3.777, "c": 7.911}, "sites": [["Ga", "1a", 0, 0, 0], ["Ge", "1a", 0, 0, 0.3064], ["As", "1b", "1/3", "2/3", 0.4479], ["Se", "1c", "2/3", "1/3", 0.857]], "relaxed_in": "r²SCAN+rVV10", "starting_structure": "a calculated one from the Alexandria database"}, "values": {"infrared_active_lines": 6, "strongest_line_cm-1": 211, "its_intensity_km_per_mol": 295, "total_intensity_km_per_mol": 423, "highest_polar_longitudinal_frequency_cm-1": 318, "lines": [{"frequency_cm-1": 59, "symmetry": "E (⊥ c)", "relative_intensity": 0, "raman_active": true, "kinetic_energy": "Se 26%, As 26%, Ge 24%"}, {"frequency_cm-1": 136, "symmetry": "A1 (∥ c)", "relative_intensity": 0, "raman_active": true, "kinetic_energy": "Se 47%, As 36%"}, {"frequency_cm-1": 211, "symmetry": "E (⊥ c)", "relative_intensity": 100, "raman_active": true, "kinetic_energy": "Ga 52%, Se 47%"}, {"frequency_cm-1": 250, "symmetry": "A1 (∥ c)", "relative_intensity": 9, "raman_active": true, "kinetic_energy": "Ga 41%, As 23%, Se 22%"}, {"frequency_cm-1": 263, "symmetry": "E (⊥ c)", "relative_intensity": 33, "raman_active": true, "kinetic_energy": "Ge 51%, As 49%", "motion": "stretches Ge–As"}, {"frequency_cm-1": 317, "symmetry": "A1 (∥ c)", "relative_intensity": 1, "raman_active": true, "kinetic_energy": "Ge 52%, Ga 29%", "motion": "stretches Ga–Ge"}]}, "ground_state": {"method": "r²SCAN+rVV10", "program": "dft", "energy_above_hull_meV_per_atom": 29, "magnetic_order": "none"}, "notes_on_the_results": {"notes": ["The Born charges, as means over directions and each element's atoms, are 1.96 for Ga, 0.95 for Ge, −0.97 for As and −1.93 for Se. A line's dipole needn't follow from the mean Born charges, since their principal values run from 1.11 to 2.38 for Ga, from 0.20 to 1.32 for Ge, from −1.28 to −0.36 for As and from −2.43 to −0.94 for Se.", "The remaining notes are on the crystal's structure and ground state.", "At its size, the gap in r²SCAN+rVV10 is typically 20 to 40% too narrow, by our tests, and can be under half the real one."]}, "run_times": {"this_property": ["r²SCAN+rVV10 finite-difference Γ-point phonons with their ground state (4 atoms, 243 k-points): 14 s on 16 vCPUs (AMD EPYC).", "r²SCAN DFPT permittivity and Born charges with their ground state (4 atoms, 243 k-points, 576-point k-mesh for the density and further k-points of its own for the field's response): 51 s on 4 vCPUs (AMD EPYC).", "Together these used 7.1 vCPU-minutes."]}}